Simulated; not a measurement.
{"formula": "CdF2", "space_group": "Fm-3m", "property": "the optical frequencies, with the atoms that move in each", "method": {"name": "lattice dynamics at Γ, starting from the crystal as relaxed in r²SCAN+D3", "program": "our DFT code", "run_in": "r²SCAN+D3", "as_run": ["Our DFT code calculated the vibrations at Γ by perturbation theory in r²SCAN+D3, for the relaxed crystal."], "in_general": "The harmonic frequencies at the zone centre of the primitive cell are calculated in the ground state's own method and magnetic order, for a metal or an insulator. They leave out the longitudinal shift, anharmonicity and the rest of the zone, so they can't show that a crystal is stable. Against 15 or more crystals' measurements, r²SCAN's and HSE06's highest frequency was typically 2 or 3% off, more if soft. Our DFT code gives the force constants, or VASP the forces on displaced atoms, from which our own scripts take them. The scripts impose the crystal's symmetry and the acoustic sum rule, and find the modes."}, "notes": ["Our DFT code calculated the vibrations at Γ by perturbation theory in r²SCAN+D3, for the relaxed crystal."], "structure": {"cell": {"a": 5.373}, "sites": [["Cd", "4a", 0, 0, 0], ["F", "8c", 0.25, 0.25, 0.25]], "relaxed_in": "r²SCAN+D3", "starting_structure": "a measured one from the Crystallography Open Database"}, "values": {"lowest_optical_vibration_at_Γ_in_cm⁻¹": 230, "highest_vibration_at_Γ_without_the_longitudinal_shift_in_cm⁻¹": 318}, "notes_on_the_results": {"notes": ["Optical vibrations at Γ in cm⁻¹, each with the element that has the largest share of its kinetic energy: 230 (×3, 75% F), 318 (×3, 100% F). In a polar crystal these are the transverse frequencies.", "Each element's frequency in cm⁻¹, if one of its atoms moved in every primitive cell, all in step, with the other atoms held, as a root mean square over sites and directions: Cd 116 and F 265. That leaves out the forces between an atom and its own copies, the nearest 3.8 Å away, so an atom that moved alone could be far faster. The root mean square of all the frequencies at Γ, with the three acoustic ones as zero, is 226 cm⁻¹."]}, "run_times": {"this_calculation": ["Our DFT code, r²SCAN+D3 DFPT Γ-point phonons with their ground state (3 atoms, 6×6×6 k-mesh): 9 s on 4 vCPUs (Intel Xeon)."]}}